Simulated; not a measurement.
{"series": "Loss of X from Nb(O)X3 as a radical, in the gas", "what_changes": "the ligand X", "about": "These values are gathered from the members' own records, and the series may have further members that aren't given here. A pair of members is compared in the methods that have both. The methods disagree on it if two put it in opposite orders, each by more than any stated margin, and it's otherwise too close to tell if one is within that margin. Signs are counted likewise. A percentage is null where the mean size is within the margin. Agreement between methods doesn't show that they're right.", "quantities": [{"quantity": "the reaction's enthalpy at 298 K, in kJ/mol", "methods_and_checks": ["Single points, in Gaussian bases, on PBE0-D3(BJ) structures, with shared vibrational and spin–orbit terms. CCSD(T) is in a triple-zeta basis, with MP2's correction to quadruple zeta. A member may never have been made. The check that follows covers only the members that are marked as within it. On 30 measured transition metals' bond enthalpies (nearly all to F, Cl or methyl, and none of them to Zr or Hf), ωB97M-V is off by a mean of 18 kJ/mol (4.8%), and passes the marks that were set beforehand."], "members": [{"member": "Nb(O)H3 (X = H)", "ωB97M-V": 286.4, "PBE0-D3(BJ)": 276.3, "r²SCAN-D4": 284.5, "ωB97M(2)": 288.5, "CCSD(T)": 291.9}, {"member": "Nb(O)Me3 (X = Me)", "note": "In PBE0-D3(BJ), Nb(O)Me3 keeps 1 stray imaginary mode, of up to 47i cm⁻¹, which pushing the atoms that way didn't remove.", "ωB97M-V": 302.7, "PBE0-D3(BJ)": 297.1, "r²SCAN-D4": 288.4, "ωB97M(2)": 305.5, "CCSD(T)": 303.0}, {"member": "Nb(O)Et3 (X = Et)", "ωB97M-V": 254.8, "PBE0-D3(BJ)": 249.6, "r²SCAN-D4": 240.3, "ωB97M(2)": 261.6, "CCSD(T)": 261.0}, {"member": "NbOF3 (X = F)", "ωB97M-V": 600.9, "PBE0-D3(BJ)": 593.6, "r²SCAN-D4": 612.4, "ωB97M(2)": 600.7, "CCSD(T)": 598.4}, {"member": "NbOCl3 (X = Cl)", "ωB97M-V": 429.8, "PBE0-D3(BJ)": 436.4, "r²SCAN-D4": 450.0, "ωB97M(2)": 435.3, "CCSD(T)": 428.3}, {"member": "NbOBr3 (X = Br)", "ωB97M-V": 350.3, "PBE0-D3(BJ)": 369.2, "r²SCAN-D4": 383.2, "ωB97M(2)": 370.7, "CCSD(T)": 366.3}, {"member": "NbOI3 (X = I)", "note": "ωB97M-V's reaction energy is 26 kJ/mol below CCSD(T)'s 326 (both electronic), so the main value is unsure.", "ωB97M-V": 267.6, "PBE0-D3(BJ)": 293.5, "r²SCAN-D4": 301.6, "ωB97M(2)": 298.1, "CCSD(T)": 293.3}, {"member": "NbO(NH2)3 (X = NH2, amido)", "ωB97M-V": 391.5, "PBE0-D3(BJ)": 384.6, "r²SCAN-D4": 381.1, "ωB97M(2)": 394.3, "CCSD(T)": 388.3}, {"member": "NbO(NMe2)3 (X = NMe2, dimethylamido)", "ωB97M-V": 344.6, "PBE0-D3(BJ)": 336.8, "r²SCAN-D4": 327.9, "ωB97M(2)": 353.2, "CCSD(T)": 350.8}, {"member": "NbO(NEtMe)3 (X = NEtMe, ethylmethylamido)", "ωB97M-V": 346.3, "PBE0-D3(BJ)": 338.7, "r²SCAN-D4": 327.5, "ωB97M(2)": 355.1, "CCSD(T)": 354.2}, {"member": "NbO(NEt2)3 (X = NEt2, diethylamido)", "ωB97M-V": 346.7, "PBE0-D3(BJ)": 338.8, "r²SCAN-D4": 326.4, "ωB97M(2)": 355.9}, {"member": "NbO(OH)3 (X = OH, hydroxo)", "ωB97M-V": 495.6, "PBE0-D3(BJ)": 489.1, "r²SCAN-D4": 496.8, "ωB97M(2)": 498.7, "CCSD(T)": 496.0}, {"member": "NbO(OMe)3 (X = OMe, methoxo)", "ωB97M-V": 440.5, "PBE0-D3(BJ)": 431.1, "r²SCAN-D4": 434.5, "ωB97M(2)": 448.9, "CCSD(T)": 451.2}, {"member": "NbO(OEt)3 (X = OEt, ethoxo)", "ωB97M-V": 439.6, "PBE0-D3(BJ)": 430.3, "r²SCAN-D4": 432.2, "ωB97M(2)": 448.6, "CCSD(T)": 452.7}, {"member": "NbO(OtBu)3 (X = OtBu, tert-butoxo)", "ωB97M-V": 461.0, "PBE0-D3(BJ)": 450.4, "r²SCAN-D4": 451.6, "ωB97M(2)": 468.6, "CCSD(T)": 472.2}], "agreement": {"margin": 4.0, "all methods": {"on_each_member's_sign": {"agree": 15, "disagree": 0}, "on_each_pair's_order": {"agree": 92, "disagree": 4, "too_close_to_tell": 9}}, "PBE0-D3(BJ) against ωB97M-V": {"on_each_member's_sign": {"agree": 15, "disagree": 0}, "on_each_pair's_order": {"agree": 95, "disagree": 3, "too_close_to_tell": 7}, "mean_difference": -2.85, "mean_absolute_difference_as_percent_of_the_mean_size": 2.5, "mean_absolute_difference_in_changes_between_members_as_percent_of_their_mean_size": 9.4}, "r²SCAN-D4 against ωB97M-V": {"on_each_member's_sign": {"agree": 15, "disagree": 0}, "on_each_pair's_order": {"agree": 92, "disagree": 4, "too_close_to_tell": 9}, "mean_difference": -1.33, "mean_absolute_difference_as_percent_of_the_mean_size": 3.8, "mean_absolute_difference_in_changes_between_members_as_percent_of_their_mean_size": 18.3}, "ωB97M(2) against ωB97M-V": {"on_each_member's_sign": {"agree": 15, "disagree": 0}, "on_each_pair's_order": {"agree": 98, "disagree": 1, "too_close_to_tell": 6}, "mean_difference": 8.36, "mean_absolute_difference_as_percent_of_the_mean_size": 2.2, "mean_absolute_difference_in_changes_between_members_as_percent_of_their_mean_size": 7.1}, "CCSD(T) against ωB97M-V": {"on_each_member's_sign": {"agree": 14, "disagree": 0}, "on_each_pair's_order": {"agree": 87, "disagree": 0, "too_close_to_tell": 4}, "mean_difference": 6.86, "mean_absolute_difference_as_percent_of_the_mean_size": 2.0, "mean_absolute_difference_in_changes_between_members_as_percent_of_their_mean_size": 8.2}}}, {"quantity": "the length of the bond that breaks, in Å", "methods_and_checks": ["Relaxed in PBE0-D3(BJ), in the DFT code. On 33 measured gas-phase bond lengths, PBE0-D3(BJ) is off by a mean of 0.009 Å (0.5%), and passes the marks that were set beforehand."], "members": [{"member": "Nb(O)H3 (X = H)", "PBE0-D3(BJ)": 1.772}, {"member": "Nb(O)Me3 (X = Me)", "PBE0-D3(BJ)": 2.152}, {"member": "Nb(O)Et3 (X = Et)", "PBE0-D3(BJ)": 2.157}, {"member": "NbOF3 (X = F)", "PBE0-D3(BJ)": 1.857}, {"member": "NbOCl3 (X = Cl)", "PBE0-D3(BJ)": 2.276}, {"member": "NbOBr3 (X = Br)", "PBE0-D3(BJ)": 2.422}, {"member": "NbOI3 (X = I)", "PBE0-D3(BJ)": 2.633}, {"member": "NbO(NH2)3 (X = NH2, amido)", "PBE0-D3(BJ)": 1.987}, {"member": "NbO(NMe2)3 (X = NMe2, dimethylamido)", "PBE0-D3(BJ)": 1.991}, {"member": "NbO(NEtMe)3 (X = NEtMe, ethylmethylamido)", "PBE0-D3(BJ)": 1.992}, {"member": "NbO(NEt2)3 (X = NEt2, diethylamido)", "PBE0-D3(BJ)": 2.001}, {"member": "NbO(OH)3 (X = OH, hydroxo)", "PBE0-D3(BJ)": 1.903}, {"member": "NbO(OMe)3 (X = OMe, methoxo)", "PBE0-D3(BJ)": 1.89}, {"member": "NbO(OEt)3 (X = OEt, ethoxo)", "PBE0-D3(BJ)": 1.891}, {"member": "NbO(OtBu)3 (X = OtBu, tert-butoxo)", "PBE0-D3(BJ)": 1.889}]}]}